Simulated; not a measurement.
{"formula": "LiYRuH6", "space_group": "F-43m", "property": "Mössbauer parameters", "of": {"nucleus": "99Ru"}, "method": {"name": "r²SCAN", "program": "dft", "known_error": "In our tests its isomer shifts missed 11 measured ones by 0.06 mm/s on average, of a range of 1.9."}, "notes": ["The parameters are for atoms at rest. Velocities are for the γ ray of 89.4 keV.", "The isomer shift is against Ru metal, from the density at the nucleus by a straight line that is fitted to the measured shifts of 11 sites. Four of those are complex ions, which we calculated in salts of our own choice.", "The remaining notes are on the crystal's structure and ground state.", "The gap in r²SCAN is typically 20 to 30% too narrow, by our tests."], "values": {"sites": {"Ru": {"isomer_shift_mm_per_s": -0.06, "quadrupole_coupling_mm_per_s": 0}}}, "structure": {"cell": {"a": 6.844}, "sites": [["Li", "4a", 0, 0, 0], ["Y", "4b", 0.5, 0.5, 0.5], ["Ru", "4c", 0.25, 0.25, 0.25], ["H", "24g", 0.0032, 0.25, 0.25]], "relaxed_in": "r²SCAN", "starting_structure": "a calculated one, made by putting other elements into a structure from the Materials Project or the Crystallography Open Database and relaxing it with the learned potential PET-OMat"}, "ground_state": {"method": "r²SCAN", "program": "dft", "energy_above_hull_meV_per_atom": 0, "magnetic_order": "none"}, "notes_on_the_results": {"notes": ["By Löwdin's projections, Ru's d orbitals hold 7.57 electrons. These counts move charge from anions to cations, so they compare only between sites with like neighbours, and to about 0.03 electron."]}, "run_times": {"this_property": ["r²SCAN single point with electric field gradients (9 atoms, 8×8×8 k-mesh): 6 s on 4 vCPUs (Intel Xeon).", "r²SCAN single point (9 atoms, 8×8×8 k-mesh): 6 s on 4 vCPUs (Intel Xeon).", "Together these used 48 vCPU-seconds."]}}